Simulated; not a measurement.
{"material": "amorphous Hf₂Si₂O₅N₂", "defect": "Mn in place of Si", "method": "These results are calculated by density functional theory, in the hybrid HSE06 unless a key names another functional. The film is modelled by 6 periodic cells, with no surface, which were chosen from 12 for a low energy, a wide gap and few dangling bonds. First the learned potential PET-MAD-S 1.6 quenched them from the melt at about 70 K/ps, with springs to keep hot anions from pairing. r²SCAN then aged each by keeping whichever of over 100 local disturbances lowered it, and r²SCAN+rVV10 relaxed it to zero stress. Plain r²SCAN then relaxed its atoms once more. Each site is a random Si atom of a cell. The film only relaxes about the defect, and isn't melted or annealed with it, so an impurity that was there during growth may be bonded otherwise. Our plane-wave PAW DFT code relaxed each charge at fixed volume and spin, first in r²SCAN (500 eV) from distorted starts and from the neighbouring charges' structures, and then in HSE06 (450 eV) from the best of those, at Γ. Spin–orbit coupling and zero-point motion are left out. Charged cells have Kumagai and Oba's correction, and vertical levels that of Gake et al., both in our own code, with the film's dielectric constants from perturbation theory in r²SCAN, at Γ in one to three of its cells.", "known_error": "In our tests, mostly on vacancies, H and main-group guests in oxides and nitrides, a site's thermodynamic level in HSE06 moved by 0.05 eV in VASP at the same structures (root mean square), by 0.2 in a cell four times as large, and by 0.2 with 60% more starts, which moved a mean of six sites by 0.1. Most hardly moved, and a few by 1 eV or more. Those starts moved HSE06's vertical levels by 0.4 eV, and formation energies in both HSE06 and r²SCAN by 0.2, apart from two sites in Si₃N₄. Where we compared them, HSE06's gaps of such cells lay from about 1.5 eV under measured ones (SiO₂ and AlN) to about 1 over (Nb₂O₅), so whether a level near an edge is in a real film's gap isn't settled.", "check_against_measurements": "We found no measured level of an identified defect in an amorphous nitride. In HSE06, eleven vertical levels in amorphous oxides were 0.9 eV from measured absorption, photoemission and detrapping energies (root mean square), which misses our bar of 0.6, though an absorption also has the attraction that these leave out. The error in a change was 1.2 eV, against 2.1 for predicting none. HSE06's thermodynamic levels in two silicate glasses failed against redox potentials in melts: under 80% of pairs were in order, and changes were worse than predicting none. A melt compensates each charge and these cells don't, and the errors follow the defect's charge, by about 1 eV for each unit.", "definitions": "A level is the Fermi level at which two relaxed charges are equal in energy, whatever barrier lies between them. A vertical level keeps the atoms of its first charge, and has no attraction between electron and hole. Each method's edges are its own highest filled and lowest empty levels of the same cell with nothing added. They can be tail states, and they and the film's own traps can lie on the miscoordinated atoms that a fast quench leaves. U is the level at which a charge gains an electron less that at which it loses one. It is given only at sites where every carrier is on or beside the defect, and the spin on the Mn changes in both steps with no bond between anions made or broken, so its mean needn't be the difference of the mean levels. A carrier counts as spread if under about half of it lies in a sphere of 15 atoms' volume. So small a cell can't hold a shallow, hydrogen-like state. A state with no unpaired electron is spin-restricted. Each method has its own state of each charge, which is the lowest that it found, except that one with a spread carrier has to be 0.7 eV lower to count, and one with a carrier trapped elsewhere 0.5 eV. Charges that weren't tried can be lower, as the film itself can trap further carriers. A bond is any contact within 0.45 Å of the covalent radii's sum that no third atom bridges at over 80°. Formation energies have the Fermi level at the method's own valence edge, and exchange atoms with δ-Mn and Si. They leave out what the glass itself gained, where undoing the defect shows a gain. If the Mn held all the change, its formal valence would be the charge plus 4. An atom's spin or share is that in its Voronoi cell.", "charges_tried": ["+1", "0", "−1", "−2"], "site": "6 of 6", "place_angstrom": [2.03, 2.91, 6.14], "bonds_of_the_Si_that_was_there_in_r2scan": "O at 1.65, O at 1.68, N at 1.69, N at 1.69 Å", "the_host_cells_atoms_by_number_of_bonds_in_r2scan": {"Hf": {"5": 5, "6": 11, "7": 4}, "N": {"3": 12, "4": 8}, "O": {"2": 18, "3": 31, "4": 1}, "Si": {"4": 18, "5": 2}}, "structure_before_relaxing_made_from_the_r2scan_host": {"lattice_angstrom": [[11.024, -0.077, -0.093], [-0.079, 11.324, 0.432], [-0.09, 0.417, 10.899]], "positions_angstrom": {"Hf1": [6.09, 1.53, 8.98], "Hf2": [8.43, 10.49, 3.09], "Hf3": [1.58, 3.59, 2.9], "Hf4": [5.06, 10.51, 1.46], "Hf5": [4.3, 9.34, 9.01], "Hf6": [10.62, 0.95, 1.78], "Hf7": [9.83, 2.17, 5.11], "Hf8": [8.04, 10.81, 10.85], "Hf9": [10.64, 4.67, 10.72], "Hf10": [9.04, 4.27, 2.69], "Hf11": [8.97, 3.08, 8.25], "Hf12": [4.2, 6.08, 1.06], "Hf13": [1.22, 7.35, 8.74], "Hf14": [5.39, 2.86, 1.69], "Hf15": [4.66, 0.62, 5.71], "Hf16": [7.58, 7.58, 1.77], "Hf17": [5.88, 6.02, 4.32], "Hf18": [6.83, 9.03, 6.54], "Hf19": [0.62, 0.16, 7.28], "Hf20": [3.32, 4.26, 9.53], "N21": [4.47, 4.18, 0.36], "N22": [9.35, 8.42, 0.52], "N23": [6.38, 4.64, 5.89], "N24": [2.34, 3.89, 4.8], "N25": [6.11, 8.58, 8.34], "N26": [2.77, 8.55, 7.94], "N27": [10.35, 4.59, 8.78], "N28": [3.22, 1.87, 6.71], "N29": [10.28, 10.21, 2.36], "N30": [0.1, 7.03, 10.56], "N31": [4.55, 11.36, 8.29], "N32": [3.53, 11.46, 4.35], "N33": [8.59, 0.63, 0.89], "N34": [2.95, 11.33, 1.57], "N35": [6.99, 7.4, 5.27], "N36": [7.08, 9.57, 1.71], "N37": [0.62, 6.29, 7.1], "N38": [1.99, 0.59, 9.16], "N39": [8.11, 6.02, 3.23], "N40": [8.09, 1.12, 8.86], "O41": [8.86, 3.36, 10.31], "O42": [8.59, 8.53, 3.56], "O43": [5.82, 3.94, 3.45], "O44": [9.76, 11.42, 6.86], "O45": [5.31, 10.02, 5.45], "O46": [4.89, 7.45, 10.23], "O47": [0.99, 9.53, 0.45], "O48": [0.25, 1.16, 10.98], "O49": [2.34, 5.95, 9.48], "O50": [0.98, 5.07, 1.56], "O51": [7.14, -0.26, 6.49], "O52": [7.63, 3.17, 1.69], "O53": [4.08, 6.22, 5.09], "O54": [8.42, 1.95, 6.56], "O55": [4.57, 9.25, 2.95], "O56": [1.57, 3.82, 7.44], "O57": [10.68, 3.61, 3.78], "O58": [8.69, 10.21, 8.87], "O59": [9.91, 6.76, 5.06], "O60": [10.83, 1.75, 8.39], "O61": [9.41, 0.84, 3.57], "O62": [9.27, 7.57, 8.9], "O63": [6.63, 5.94, 8.47], "O64": [1.45, 6.4, 4.51], "O65": [0.75, 8.58, 5.9], "O66": [3.11, 8.83, 5.13], "O67": [4.48, 4.62, 7.97], "O68": [5.93, 1.95, 5.16], "O69": [1.47, 3.31, 10.19], "O70": [11.08, 9.4, 8.26], "O71": [7.42, 7.37, 10.6], "O72": [0.76, 1.85, 5.85], "O73": [6.83, 3.38, 8.17], "O74": [10.47, 2.99, 1.45], "O75": [3.44, 2.48, 2.37], "O76": [6.36, 2.54, 10.73], "O77": [8.83, 8.86, 6.69], "O78": [1.34, 1.47, 2.88], "O79": [6.04, 11.15, 10.55], "O80": [9.16, 5.91, 11.56], "O81": [8.17, 3.26, 4.29], "O82": [3.55, 10.05, 10.79], "O83": [10.08, 3.82, 6.45], "O84": [5.72, 6.71, 2.21], "O85": [4.07, 2.23, 9.29], "O86": [0.35, 7.68, 2.18], "O87": [5.6, 0.86, 1.91], "O88": [3.16, 5.25, 2.84], "O89": [2.58, 7.16, 0.89], "O90": [2.0, 10.73, 6.64], "Si91": [8.4, 0.37, 7.3], "Si92": [9.38, 7.33, 10.55], "Si93": [3.4, 1.16, 8.24], "Si94": [4.08, 9.84, 4.34], "Si95": [0.16, 4.71, 7.44], "Si96": [0.42, 7.02, 5.6], "Si97": [2.19, 9.13, 6.43], "Si98": [6.04, 4.7, 7.55], "Si99": [2.28, 10.51, 0.27], "Si100": [2.82, 5.51, 4.44], "Si101": [0.88, 1.87, 9.71], "Si102": [1.08, 6.67, 1.13], "Si103": [9.5, 8.98, 8.13], "Si104": [6.31, 7.25, 9.37], "Si105": [10.78, 8.97, 1.37], "Si106": [2.92, 0.9, 2.57], "Si107": [7.98, 2.14, 0.44], "Si108": [8.48, 7.16, 4.46], "Si109": [6.6, 3.36, 4.82], "Mn110": [2.03, 2.91, 6.14]}}, "gap_in_hse06_ev": 4.27, "gap_in_r2scan_ev": 3.34, "levels": [{"charges": "+1/0", "above_valence_edge_in_hse06_ev": 1.03, "below_conduction_edge_in_hse06_ev": 3.25, "above_valence_edge_in_r2scan_ev": 0.92}, {"charges": "0/−1", "above_valence_edge_in_hse06_ev": 1.31, "below_conduction_edge_in_hse06_ev": 2.96, "above_valence_edge_in_r2scan_ev": 1.12}, {"charges": "−1/−2", "above_valence_edge_in_hse06_ev": 2.15, "below_conduction_edge_in_hse06_ev": 2.12, "above_valence_edge_in_r2scan_ev": 1.8}], "vertical_levels": [{"from_charge": "+1", "to_charge": "0", "above_valence_edge_in_hse06_ev": 2.32, "below_conduction_edge_in_hse06_ev": 1.95}, {"from_charge": "0", "to_charge": "+1", "above_valence_edge_in_hse06_ev": -0.24, "below_conduction_edge_in_hse06_ev": 4.51, "notes_on_hse06": ["Here it lies within the valence band."]}, {"from_charge": "0", "to_charge": "−1", "above_valence_edge_in_hse06_ev": 2.95, "below_conduction_edge_in_hse06_ev": 1.33}, {"from_charge": "−1", "to_charge": "0", "above_valence_edge_in_hse06_ev": 0.05, "below_conduction_edge_in_hse06_ev": 4.22}, {"from_charge": "−1", "to_charge": "−2", "above_valence_edge_in_hse06_ev": 3.58, "below_conduction_edge_in_hse06_ev": 0.69}, {"from_charge": "−2", "to_charge": "−1", "above_valence_edge_in_hse06_ev": 0.86, "below_conduction_edge_in_hse06_ev": 3.41}], "u_by_charge_in_hse06_ev": {"0": 0.29, "−1": 0.84}, "states_in_hse06": [{"charge": "+1", "unpaired_electrons": 2, "carriers": "on or beside the defect", "lowest_of_the_charges_tried_at_fermi_levels": "below 1.03 eV", "formation_energy_in_r2scan_ev": 3.16, "correction_included_in_hse06_ev": 0.18, "bonds_of_the_added_Mn": "N at 1.69, N at 1.70, O at 1.74, O at 1.75 Å", "atoms_with_most_spin": [{"atom": "Mn110", "spin": 1.9}], "other_minima": [{"uncorrected_energy_over_this_in_hse06_ev": 0.17, "unpaired_electrons": 4, "carriers": "some trapped elsewhere in the film"}], "unpaired_electrons_tried_in_either_method": [0, 2, 4], "starts": {"HSE06": 2, "r²SCAN": 17}, "largest_force_ev_per_angstrom": 0.031, "relaxed_positions_of_atoms_that_moved_over_0.15_angstrom": {"Hf15": [4.89, 0.52, 5.7], "O45": [5.42, 9.99, 5.34]}}, {"charge": "0", "unpaired_electrons": 3, "carriers": "on or beside the defect", "lowest_of_the_charges_tried_at_fermi_levels": "above 1.03 eV and below 1.31 eV", "formation_energy_in_r2scan_ev": 4.07, "bonds_of_the_added_Mn": "N at 1.81, N at 1.83, O at 1.85, O at 1.85, O at 2.02 Å", "atoms_with_most_spin": [{"atom": "Mn110", "spin": 2.84}], "other_minima": [{"uncorrected_energy_over_this_in_hse06_ev": 0.08, "unpaired_electrons": 3}], "unpaired_electrons_tried_in_either_method": [1, 3], "starts": {"HSE06": 2, "r²SCAN": 12}, "largest_force_ev_per_angstrom": 0.025, "relaxed_positions_of_atoms_that_moved_over_0.15_angstrom": {"Hf13": [1.28, 7.5, 8.83], "Hf15": [4.28, 0.72, 5.72], "Hf19": [0.8, 0.22, 7.14], "N28": [2.8, 1.78, 6.9], "N37": [0.59, 6.47, 7.23], "O45": [5.26, 10.2, 5.57], "O48": [0.04, 1.15, 10.85], "O49": [2.42, 6.08, 9.6], "O51": [7.29, -0.22, 6.54], "O54": [8.61, 2.01, 6.61], "O55": [4.72, 9.33, 3.0], "O56": [1.82, 4.15, 7.71], "O60": [11.0, 1.81, 8.25], "O68": [5.72, 2.02, 5.35], "O72": [0.71, 1.57, 5.54], "O83": [10.79, 3.78, 6.27], "O90": [2.24, 10.68, 6.59], "Si91": [8.55, 0.35, 7.36], "Si95": [0.31, 4.85, 7.56], "Si97": [2.33, 9.08, 6.39], "Mn110": [1.61, 3.02, 6.27]}}, {"charge": "−1", "unpaired_electrons": 4, "carriers": "on or beside the defect", "lowest_of_the_charges_tried_at_fermi_levels": "above 1.31 eV and below 2.15 eV", "formation_energy_in_r2scan_ev": 5.19, "correction_included_in_hse06_ev": -0.01, "bonds_of_the_added_Mn": "N at 1.89, O at 1.97, O at 2.04, O at 2.07, N at 2.14 Å", "atoms_with_most_spin": [{"atom": "Mn110", "spin": 3.82}], "other_minima": [{"uncorrected_energy_over_this_in_hse06_ev": 0.08, "unpaired_electrons": 4}], "unpaired_electrons_tried_in_either_method": [0, 2, 4], "starts": {"HSE06": 2, "r²SCAN": 20}, "largest_force_ev_per_angstrom": 0.032, "relaxed_positions_of_atoms_that_moved_over_0.15_angstrom": {"Hf3": [1.18, 3.34, 3.3], "Hf6": [10.54, 0.88, 1.65], "Hf7": [9.64, 2.21, 5.03], "Hf10": [8.85, 4.35, 2.65], "Hf15": [4.35, 0.7, 5.7], "Hf17": [5.65, 6.05, 4.22], "Hf19": [1.0, 0.99, 6.66], "N24": [2.36, 4.1, 4.69], "N28": [3.0, 1.94, 6.79], "N30": [0.11, 6.85, 10.65], "N35": [6.78, 7.45, 5.25], "N39": [7.94, 6.03, 3.32], "O44": [10.02, 11.6, 6.87], "O45": [5.22, 10.13, 5.6], "O48": [0.03, 1.14, 10.8], "O49": [2.55, 6.06, 9.68], "O50": [1.1, 4.98, 1.8], "O51": [7.44, -0.32, 6.42], "O53": [3.87, 5.86, 5.61], "O55": [4.7, 9.31, 3.03], "O56": [1.81, 4.1, 7.77], "O57": [10.38, 3.87, 3.87], "O58": [8.9, 10.19, 8.85], "O60": [11.07, 1.9, 8.24], "O62": [9.09, 7.42, 8.99], "O63": [6.45, 5.97, 8.48], "O64": [1.36, 6.57, 4.49], "O67": [4.46, 4.43, 7.86], "O68": [5.71, 2.02, 5.27], "O70": [11.11, 8.89, 8.43], "O72": [0.65, 1.97, 5.02], "O74": [10.4, 2.94, 1.59], "O77": [8.82, 8.71, 6.78], "O78": [1.31, 1.33, 2.65], "O81": [7.97, 3.2, 4.25], "O83": [10.26, 3.72, 6.53], "O84": [5.78, 6.78, 2.07], "O88": [3.71, 6.03, 3.15], "Si91": [8.64, 0.32, 7.3], "Si95": [0.3, 4.69, 7.53], "Si100": [2.74, 5.74, 4.42], "Si102": [1.06, 6.56, 1.25], "Si103": [9.53, 8.79, 8.21], "Si108": [8.32, 7.18, 4.53], "Si109": [6.45, 3.38, 4.81], "Mn110": [3.28, 4.02, 6.34]}}, {"charge": "−2", "unpaired_electrons": 5, "carriers": "on or beside the defect", "lowest_of_the_charges_tried_at_fermi_levels": "above 2.15 eV", "formation_energy_in_r2scan_ev": 6.99, "correction_included_in_hse06_ev": 0.25, "bonds_of_the_added_Mn": "N at 1.99, O at 2.04, N at 2.10, O at 2.11 Å", "atoms_with_most_spin": [{"atom": "Mn110", "spin": 4.58}], "unpaired_electrons_tried_in_either_method": [1, 3, 5], "starts": {"HSE06": 1, "r²SCAN": 23}, "largest_force_ev_per_angstrom": 0.03, "relaxed_positions_of_atoms_that_moved_over_0.15_angstrom": {"Hf3": [1.22, 3.37, 3.29], "Hf6": [10.53, 0.9, 1.67], "Hf7": [9.64, 2.27, 5.02], "Hf8": [8.19, 10.83, 10.88], "Hf9": [10.73, 4.55, 10.78], "Hf10": [8.9, 4.42, 2.63], "Hf15": [4.4, 0.67, 5.73], "Hf16": [7.54, 7.53, 1.62], "Hf17": [5.55, 6.09, 4.26], "Hf19": [0.98, 0.97, 6.66], "N23": [6.18, 4.67, 5.85], "N24": [2.38, 4.18, 4.59], "N28": [2.99, 1.78, 6.83], "N29": [10.11, 10.16, 2.25], "N30": [0.18, 6.82, 10.63], "N35": [6.8, 7.37, 5.23], "N38": [2.09, 0.58, 9.31], "N39": [8.2, 6.26, 3.16], "O42": [8.51, 8.88, 4.15], "O44": [10.01, 11.56, 6.89], "O45": [5.19, 10.08, 5.62], "O46": [4.78, 7.51, 10.1], "O48": [-0.02, 1.11, 10.8], "O49": [2.52, 6.0, 9.67], "O50": [1.11, 4.98, 1.76], "O51": [7.43, -0.34, 6.42], "O53": [3.92, 6.26, 5.4], "O55": [4.71, 9.3, 3.05], "O56": [1.77, 3.99, 7.83], "O57": [10.4, 3.91, 3.85], "O58": [8.9, 10.18, 8.89], "O59": [9.78, 6.77, 5.16], "O60": [11.05, 1.86, 8.25], "O62": [9.07, 7.38, 9.05], "O64": [1.33, 6.61, 4.46], "O67": [4.45, 4.47, 7.93], "O68": [5.74, 2.01, 5.22], "O69": [1.43, 3.2, 10.36], "O70": [11.1, 8.83, 8.5], "O71": [7.19, 7.28, 10.65], "O72": [0.65, 2.0, 5.04], "O74": [10.37, 2.96, 1.57], "O77": [8.81, 8.65, 6.86], "O78": [1.32, 1.32, 2.65], "O81": [7.98, 3.31, 4.26], "O83": [10.26, 3.7, 6.53], "O88": [3.62, 5.97, 3.0], "Si91": [8.63, 0.3, 7.3], "Si92": [9.53, 7.2, 10.6], "Si95": [0.31, 4.66, 7.54], "Si100": [2.74, 5.81, 4.36], "Si102": [1.11, 6.56, 1.23], "Si103": [9.52, 8.77, 8.28], "Si108": [8.37, 7.28, 4.54], "Si109": [6.42, 3.41, 4.79], "Mn110": [3.18, 3.82, 6.37]}}]}